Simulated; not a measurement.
{"formula": "Ag8BiSe6", "space_group": "R-3", "property": "Bader charges", "method": {"name": "r²SCAN, with Bader's analysis of the density", "program": "our DFT code", "known_error": "In our tests on over 100 crystals, our DFT code's and VASP's mean charges of an element differed by 0.01 e in the median, and by about 0.3 e at most, in perchlorates, where our DFT code's match a calculation with all the electrons."}, "notes": ["Sites are numbered by element in the order of the structure's list, and are given only where an element's atoms differ by 0.05 e or more.", "A Bader charge is not an oxidation state: in a salt it's usually smaller, and in an alloy it also counts how the atoms share the space.", "Our own script averages the atoms' charges, and gives any maximum of the density on a bond between two like atoms of a non-metal or metalloid to those atoms.", "Electrons between the atoms, as in an electride, count as an atom's unless the density has a maximum there.", "The values leave out spin–orbit coupling."], "structure": {"cell": {"a": 7.416, "c": 22}, "sites": [["Ag", "6c", 0, 0, 0.4142], ["Ag", "18f", 0.038, 0.2603, 0.1422], ["Bi", "3a", 0, 0, 0], ["Se", "18f", 0.011, 0.6961, 0.7384]], "relaxed_in": "r²SCAN", "starting_structure": "a calculated one from the Alexandria database"}, "values": {"mean_charges_e": {"Ag": 0.27, "Bi": 1.16, "Se": -0.55}, "charges_of_unlike_sites_e": {"Ag1": 0.31, "Ag2": 0.25}, "mean_basin_volumes_Å3": {"Ag": 19.4, "Bi": 23.1, "Se": 28.5}}, "ground_state": {"method": "r²SCAN", "program": "our DFT code", "energy_above_hull_meV_per_atom": 59, "magnetic_order": "none"}, "notes_on_the_results": {"notes": ["The remaining notes are on the crystal's structure and ground state.", "The ground state's Fermi level lies about 0.1 eV below a gap of about 1.5 eV, with 1 hole between them for every 15 atoms."]}, "run_times": {"this_property": ["Our DFT code, r²SCAN single point with Bader charges (15 atoms, 320 k-points): 34 s on 16 vCPUs (Intel Xeon)."]}}